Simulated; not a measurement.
{"formula": "BaF2", "space_group": "Fm-3m", "property": "an error bar on a formation energy", "method": {"name": "BEEF-vdW's ensemble, starting from the crystal as relaxed in r²SCAN", "program": "VASP 6.6.1", "settings": {"compare": "elements"}, "run_in": "BEEF-vdW", "as_run": ["Energies in BEEF-vdW, by VASP. Each spread is one standard deviation over its ensemble of functionals, with the structures and densities held.", "The crystal was relaxed again in BEEF-vdW, and its volume grew by 5.9%."], "by_quantity": ["formation energy: BEEF-vdW, with its ensemble's spread"], "in_general": "The crystal, its elements and competing phases are relaxed in BEEF-vdW, a trained functional with an ensemble of variants (Wellendorff et al., 2012). Of our 124 nonmagnetic compounds, 65% had a measured enthalpy within one spread. BEEF-vdW's formation enthalpies were 0.18 eV per atom too shallow for insulators, 0.12 for carbides, nitrides and borides, and about right for intermetallics. The spread misses errors that all variants share, as in NiO. VASP gives the energies, their parts, forces and stresses, and ASE makes the ensemble's members from the parts. Our own scripts step the structures to their minima, take differences between phases, and work out the members' spread and shares."}, "notes": ["Energies in BEEF-vdW, by VASP. Each spread is one standard deviation over its ensemble of functionals, with the structures and densities held.", "It wasn't set against any competing phase."], "structure": {"cell": {"a": 6.195}, "sites": [["Ba", "4a", 0, 0, 0], ["F", "8c", 0.25, 0.25, 0.25]], "relaxed_in": "r²SCAN", "starting_structure": "a measured one from the Crystallography Open Database"}, "values": {"formation_energy_in_BEEF-vdW_in_eV_per_atom": -4.067, "spread_of_the_formation_energy_over_BEEF-vdW's_ensemble_in_eV_per_atom": 0.262}, "notes_on_the_results": {"notes": ["The crystal was relaxed again in BEEF-vdW, and its volume grew by 5.9%.", "Formation energy: −4.067 eV per atom, with a spread of 0.262, from bcc Ba (space group Im-3m) and F₂ molecules."], "on_the_method": {"uncertainty_of_the_calculation": {"formation energy": "0.26 eV per atom"}}}, "run_times": {"this_calculation": ["VASP, BEEF-vdW single point, 2 runs (3 atoms): 12 s (7×7×7 k-mesh) and 15 s (5×5×5 k-mesh, light settings) on 16 vCPUs (AMD EPYC).", "The learned potential PET-OMat, finite-difference Hessian to precondition DFT's relaxation (3 atoms): 9 s on 4 vCPUs (AMD EPYC).", "VASP, BEEF-vdW relaxation (3 atoms, 5×5×5 k-mesh, 4 steps): 43 s on 16 vCPUs (AMD EPYC).", "VASP, BEEF-vdW single point with its error ensemble, 3 runs: from 15 s (1 atom, 12×12×12 k-mesh) to 3.0 min (2 atoms, 1 k-point) on 16 vCPUs, summing to 3.5 min.", "Together these used 76 vCPU-minutes."]}}